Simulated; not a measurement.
{"formula": "SrYb2SbBr3", "space_group": "P4/mmm", "property": "spin–orbit splittings at the band edges", "method": {"name": "r²SCAN with spin–orbit coupling", "program": "dft", "known_error": "In our tests on 11 semiconductors with no atom heavier than tellurium, r²SCAN's split-off energies were typically 5% under the measured ones (in Carrier and Wei, arXiv:cond-mat/0403409), while its gaps are usually too narrow, and its spin splittings have had only one test against measurement (Sakano et al., arXiv:1205.3005)."}, "notes": ["The bands, and so the gap, were made self-consistent with spin–orbit coupling, with no atom moved.", "The remaining notes are on the crystal's structure and ground state.", "r²SCAN binds trivalent Yb too weakly, by about 0.6 eV for each Yb atom beyond its usual error, and divalent YbCl₂ by 0.4, in our tests against measurement.", "r²SCAN puts ytterbium's filled 4f states too high, so the real gap may be much wider than r²SCAN's.", "With spin–orbit coupling a gap in r²SCAN+rVV10 is usually too narrow, so it needn't be nearer the real one than the gap without."], "structure": {"cell": {"a": 6.088, "c": 6.242}, "sites": [["Sr", "1a", 0, 0, 0], ["Yb", "2e", 0, 0.5, 0.5], ["Sb", "1b", 0, 0, 0.5], ["Br", "1d", 0.5, 0.5, 0.5], ["Br", "2f", 0, 0.5, 0]], "relaxed_in": "r²SCAN+rVV10", "starting_structure": "a calculated one from the Open Quantum Materials Database"}, "values": {"r²SCAN_gap_without_the_coupling_eV": 0.21, "r²SCAN_gap_with_the_coupling_eV": 0.0}, "ground_state": {"method": "r²SCAN+rVV10", "program": "dft", "energy_above_hull_meV_per_atom": 81, "magnetic_order": "none"}, "notes_on_the_results": {"notes": ["With the coupling any gap is under 0.05 eV in this functional, so there are no band edges to tell of.", "The remaining notes are on the crystal's structure and ground state.", "Spin–orbit coupling takes the ground state's density of states at the Fermi level from 0.00 to 5.14 per eV per atom."]}, "run_times": {"this_property": ["r²SCAN single point, 2 runs (7 atoms): 7 s (36 k-points) and 12 s (180 k-points) on 4 vCPUs (Intel Xeon).", "r²SCAN single point with band energies, 2 runs (7 atoms, 5×5×5 k-mesh): 7 s (bands at 3 k-points) and 19 s (bands at 78 k-points) on 4 vCPUs (Intel Xeon).", "r²SCAN+SOC single point with band energies (7 atoms, 5×5×5 k-mesh, with a search for the band edges over many further k-points): 11 s on 16 vCPUs (AMD EPYC).", "Together these used 5.9 vCPU-minutes."]}}